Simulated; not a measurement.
{"formula": "CuAlS2", "space_group": "P-4m2", "property": "point defect", "of": {"defect": "Al vacancy"}, "method": {"name": "HSE06 supercell at one k-point, with the atoms held where r²SCAN left them after a search in PBEsol, and corrected for its size", "program": "VASP 6.6.1, with our DFT code for the band gap and the permittivities, and pydefect 0.10.1 for the correction"}, "notes": ["Charges from +1 to −3 were calculated, in a supercell of 48 atoms whose images lie 9.9 Å apart. There, at one mean-value k-point, away from Γ, VASP relaxed 26 defect structures with PBEsol, and then, with r²SCAN, the best at each charge that the defect held. A relaxation stops, often at its first step in the second functional, once it is predicted to gain under 4 meV more in the first or 8 meV in the second, and that gain is counted. One that runs out of steps may have up to 50 meV left. The size correction (after Kumagai and Oba) uses a static permittivity of 7.7 to 8.2 by axis.", "Each charge's spin was chosen at a k-point that splits degenerate levels, and in PBEsol unless another came close there, so a higher one may be the true one.", "The remaining notes are on the crystal's structure and ground state.", "r²SCAN puts Cu's and Ag's filled d levels too high, so such a compound's gap is typically 0.6 to 1.1 eV too narrow, and can close."], "caution": "Some of these results are doubtful; see the notes after them.", "values": {"host_band_gap_eV": 2.76, "stable_charges": [0, -1, -2, -3], "further_charges_may_be_stable": true, "transition_levels": [{"charges": "0/-1", "above_valence_band_eV": null, "below_conduction_band_eV": null}, {"charges": "-1/-2", "above_valence_band_eV": 1.02, "below_conduction_band_eV": 1.74}, {"charges": "-2/-3", "above_valence_band_eV": 1.54, "below_conduction_band_eV": 1.22}]}, "structure": {"cell": {"a": 3.709, "c": 5.326}, "sites": [["Cu", "1a", 0, 0, 0], ["Al", "1c", 0.5, 0.5, 0.5], ["S", "2g", 0, 0.5, 0.2529]], "relaxed_in": "r²SCAN", "starting_structure": "a calculated one from the Open Quantum Materials Database"}, "ground_state": {"method": "r²SCAN", "program": "our DFT code", "energy_above_hull_meV_per_atom": 13, "magnetic_order": "none"}, "notes_on_the_results": {"notes": ["VASP then ran HSE06 on five of the defect's structures and on the perfect cell, with the atoms held. Those are the states that were stable in r²SCAN or might become so, and the hybrid hasn't tested any other charge. The valence-band top is the perfect cell's highest level, moved by r²SCAN's step from its k-point to the true top, and the gap of 2.8 eV is HSE06's by our DFT code.", "A carrier that is widely spread in r²SCAN isn't shown to be localised in the hybrid. In so small a cell its exchange with itself and the size correction then make its level too deep, so that isn't settled. In our tests such acceptors came out 0.15 to 0.35 eV deeper than measured.", "As the Fermi level rises through the gap, the defect's charge goes from 0 to −1, then −2, then −3. (0/−1) isn't settled, and came out 0.47 eV above the valence-band top and 2.29 eV below the conduction-band bottom. (−1/−2) lies 1.02 eV above the valence-band top and 1.74 eV below the conduction-band bottom. (−2/−3) lies 1.54 eV above the valence-band top and 1.22 eV below the conduction-band bottom. No positive state was found to be stable in the gap (though the crossing (+1/0) lies only 0.47 eV inside the valence band).", "Counting from the valence-band top, the study from r²SCAN's energies, in the same gap, has (0/−1) at 0.03 eV; (−1/−2) at 1.40 eV; (−2/−3) at 1.97 eV. Not all of that study's levels are settled.", "At a charge of −3, its 4 nearest S (at first 2.27 Å away) move by under 0.05 Å on average. At a charge of −2, with one unpaired electron, its 4 nearest S (at first 2.27 Å away) move by under 0.05 Å on average. At a charge of −1, with two unpaired electrons, its 4 nearest S (at first 2.27 Å away) move about 0.05 Å inwards. At a charge of 0, with one unpaired electron, its 4 nearest S (at first 2.27 Å away) move about 0.05 Å inwards.", "At a charge of −1 at least one starting structure didn't settle, or rearranged the whole cell, and is left out. At a charge of −1 or above, the vacancy's holes can bond the anions around it in many ways. So further starting structures brought those anions together, or moved one towards the empty site. The most promising new structures, if any, were also relaxed in r²SCAN, and count where it finds them clearly lower. A still lower one isn't ruled out.", "The study in r²SCAN has these doubts, which the hybrid hasn't tested. With the Fermi level at the conduction-band bottom, Cu on Al's site and a distant vacancy of Cu together cost 1.8 eV less, so there this vacancy may turn into such a pair.", "In r²SCAN another spin lay about as low at a charge of −1. The hybrid wasn't run with that spin, so such a charge may be more stable than it seems here.", "HSE06 often makes so wide a gap too narrow, by a few tenths of an eV or, in the widest, by over 2 eV, so levels may lie further from one edge or both than is given, and one just inside the true gap may be missed.", "The remaining notes are on the crystal's structure and ground state.", "The crystal lies 13 meV per atom above another structure of this formula, a measured one (COD 9009930) in space group I-42d."], "on_the_method": {"known_error": "This sort of defect wasn't checked systematically, but donors' levels deeper than 0.1 eV were 0.3 eV from measured ones on average, and anion vacancies' 0.5 eV."}}, "run_times": {"this_property": ["Our DFT code, r²SCAN single point (4 atoms, 108 k-points): 5 s on 4 vCPUs (AMD EPYC).", "Our DFT code, HSE06 single point with band energies (4 atoms, 108 k-points, bands at 1 k-point): 11 s on 16 vCPUs (AMD EPYC).", "Our DFT code, r²SCAN single point with band energies (4 atoms, 256 k-points, bands at 4 k-points): 6 s on 4 vCPUs (AMD EPYC).", "Our DFT code, r²SCAN DFPT Γ-point phonons, permittivity and Born charges with their ground state (4 atoms, 192 k-points, further k-points of its own for the field's response): 41 s on 4 vCPUs (AMD EPYC).", "pydefect, finite-size charge corrections, 36 runs: 1 to 3 s each on 4 vCPUs (Intel Xeon), summing to 72 s.", "Its runs, timed or not, include those on the perfect crystal, and the semilocal search for the defect's structures."]}}